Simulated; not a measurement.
{"series": "IrCl(CO)2* → IrCl(CO)* + CO* on Ir(111)", "what_changes": "the layer that covers the face", "about": "These values are gathered from the members' own records, and the series may have further members that aren't given here. A pair of members is compared in the methods that have both. The methods disagree on it if two put it in opposite orders, each by more than any stated margin, and it's otherwise too close to tell if one is within that margin. Signs are counted likewise. A percentage is null where the mean size is within the margin. Agreement between methods doesn't show that they're right.", "quantities": [{"quantity": "the top above the reactants, in eV", "methods_and_checks": ["Plane-wave PAW DFT. rev-vdW-DF2 made the structures and vibrations, from starts that learned potentials proposed, and r²SCAN+rVV10, optB88-vdW and RPBE are single points on those structures. optB88-vdW is close kin to rev-vdW-DF2, so their agreement shows little. RPBE has no dispersion, so it binds large fragments too weakly, to the slab and to each other. A star marks what is adsorbed. Energies are electronic, with no zero-point energy unless they say so. PET-MAD ran with D3 dispersion. A covered cell keeps its whole layer, and no barrier to getting through that is counted. Against 15 barriers of small molecules on Ru, Rh, Ir and NiAl, derived from measurements (three are those of functionals that match molecular beams, one of them RPBE), the mean absolute error was 0.41 eV (46% of the mean size) in rev-vdW-DF2, 0.50 (55%) in r²SCAN+rVV10, 0.35 (39%) in optB88-vdW and 0.16 (18%) in RPBE. On average rev-vdW-DF2 put the 7 from the gas 0.56 eV (77%) too low, the 5 splittings on the surface 0.29 eV (31%) too low and the 3 recombinations 0.28 eV (22%) too high. In rev-vdW-DF2, 29 differences between them of over 0.2 eV (0.87 on average) were 58% off, and 86% had the right sign. So rev-vdW-DF2 missed our pass mark (0.2 eV and 25%, with differences under 50% off and 85% right in sign). RPBE met it. Trends between faces are barely tested. No measured case had a halogen, a precursor or a large ligand, or was on Mo or a silicide. That check is of clean faces. Among spectators only two values were checked, water's binding among O on Ru and CO's barrier to burning among O on Rh (with 0.44 of a layer, against the measured 0.5), and the mean absolute error was 0.18 eV (20% of the mean size) in rev-vdW-DF2, 0.33 (37%) in r²SCAN+rVV10, 0.18 (21%) in optB88-vdW and 0.27 (30%) in RPBE. These are too few for a pass."], "members": [{"member": "none", "rev-vdW-DF2": 0.41, "r²SCAN+rVV10": 0.4, "optB88-vdW": 0.41, "RPBE": 0.41}, {"member": "CO*, 4 in the cell, or 3.9 a nm²", "note": "Its own record lists doubts.", "rev-vdW-DF2": 0.44, "r²SCAN+rVV10": 0.43, "optB88-vdW": 0.48, "RPBE": 0.62}], "agreement": {"margin": 0.05, "all methods but RPBE": {"on_each_member's_sign": {"agree": 2, "disagree": 0}, "on_each_pair's_order": {"agree": 0, "disagree": 0, "too_close_to_tell": 1}}, "all methods": {"on_each_member's_sign": {"agree": 2, "disagree": 0}, "on_each_pair's_order": {"agree": 0, "disagree": 0, "too_close_to_tell": 1}}, "r²SCAN+rVV10 against rev-vdW-DF2": {"on_each_member's_sign": {"agree": 2, "disagree": 0}, "on_each_pair's_order": {"agree": 0, "disagree": 0, "too_close_to_tell": 1}, "mean_difference": -0.01, "mean_absolute_difference_as_percent_of_the_mean_size": 2.4, "mean_absolute_difference_in_changes_between_members_as_percent_of_their_mean_size": null}, "optB88-vdW against rev-vdW-DF2": {"on_each_member's_sign": {"agree": 2, "disagree": 0}, "on_each_pair's_order": {"agree": 0, "disagree": 0, "too_close_to_tell": 1}, "mean_difference": 0.02, "mean_absolute_difference_as_percent_of_the_mean_size": 4.7, "mean_absolute_difference_in_changes_between_members_as_percent_of_their_mean_size": null}, "RPBE against rev-vdW-DF2": {"on_each_member's_sign": {"agree": 2, "disagree": 0}, "on_each_pair's_order": {"agree": 0, "disagree": 0, "too_close_to_tell": 1}, "mean_difference": 0.09, "mean_absolute_difference_as_percent_of_the_mean_size": 21.2, "mean_absolute_difference_in_changes_between_members_as_percent_of_their_mean_size": null}}}]}